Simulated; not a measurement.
{"formula": "CsHgBr3", "space_group": "P3_121", "property": "electronic permittivity and Born charges", "method": {"name": "HSE06 perturbation theory, with the ions held, on the structure from r²SCAN+rVV10", "program": "dft", "known_error": "In our tests of HSE06 on 19 crystals without moments, the electronic permittivity was typically 2% from the measured one, and at worst 35% too low."}, "notes": ["The indices and the reflectance, at normal incidence, hold well below the gap and above the vibrations, and the polarisability is by Clausius and Mossotti's relation. A single permittivity is a mean over directions, and the single index and the reflectance follow from the mean electronic permittivity. The principal indices are listed lowest first, and the birefringence is their spread.", "Tensors have x along a and y in the plane of a and b, and a Born tensor is that of the atom at its site's listed position, with a row for each direction of the field. An element's sites are numbered in the structure's order.", "The structure's stability wasn't tested in HSE06.", "The values leave out spin–orbit coupling.", "The remaining notes are on the crystal's structure and ground state.", "The gap of a halide in r²SCAN+rVV10 is typically 25 to 35% too narrow, by our tests."], "structure": {"cell": {"a": 8, "c": 9.722}, "sites": [["Cs", "3a", 0.3018, 0, "1/3"], ["Hg", "3b", 0.3299, 0, "5/6"], ["Br", "3a", 0.7902, 0, "1/3"], ["Br", "6c", 0.2429, 0.7341, 0.0092]], "relaxed_in": "r²SCAN+rVV10", "starting_structure": "a calculated one from the Materials Cloud three-dimensional crystals database, as copied in the data set Massive Atomic Diversity"}, "values": {"electronic_permittivity": 3.78, "refractive_index": 1.95, "principal_refractive_indices": [1.93, 1.93, 1.976], "birefringence": 0.046, "reflectance_below_the_gap": 0.103, "electronic_polarisability_Å3_per_formula_unit": 20.6, "electronic_permittivity_tensor": [[3.72, 0, 0], [0, 3.72, 0], [0, 0, 3.9]], "born_charges_e": [{"site": "Cs", "mean": 1.34, "tensor": [[1.3, 0, 0], [0, 1.32, -0.06], [0, 0.12, 1.41]]}, {"site": "Hg", "mean": 2.61, "tensor": [[2.53, 0, 0], [0, 2.59, -0.08], [0, 0.22, 2.73]]}, {"site": "Br1", "mean": -1.54, "tensor": [[-0.91, 0, 0], [0, -2.19, 0.93], [0, 0.86, -1.54]]}, {"site": "Br2", "mean": -1.21, "tensor": [[-0.94, 0.29, -0.15], [0.07, -1.38, 0.55], [0.06, 0.38, -1.3]]}]}, "ground_state": {"method": "r²SCAN+rVV10", "program": "dft", "energy_above_hull_meV_per_atom": 0, "magnetic_order": "none"}, "run_times": {"this_property": ["HSE06 single point (15 atoms, 18 k-points): 32 s on 16 vCPUs (AMD EPYC).", "HSE06 DFPT permittivity and Born charges with their ground state (15 atoms, 18 k-points, further k-points of its own for the field's response): 1.8 min on 32 vCPUs (AMD EPYC).", "Together these used 66 vCPU-minutes."]}}